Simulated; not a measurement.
{"formula": "ScInSe2", "space_group": "R3m", "property": "point defect", "of": {"defect": "interstitial In"}, "method": {"name": "r²SCAN+rVV10 supercell at one k-point, searched from several starting structures in PBEsol, corrected for its size, and set against HSE06's band edges", "program": "VASP 6.6.1, with our DFT code for the band edges and the permittivity, and pydefect 0.10.1 for the correction", "known_error": "This sort of defect wasn't checked systematically, but donors' levels deeper than 0.1 eV were 0.4 eV from measured ones on average, and anion vacancies' 0.6 eV; formation energies were 0.5 eV off for Schottky and Frenkel pairs, nearly all in halides, and a like calculation of neutral oxygen vacancies was 0.8 eV off; those tests had no host whose gap r²SCAN closes."}, "caution": "Some of these results are doubtful; see the notes after them.", "structure": {"cell": {"a": 3.869, "c": 23.192}, "sites": [["Sc", "3a", 0, 0, 0], ["In", "3a", 0, 0, 0.168], ["Se", "3a", 0, 0, 0.3999], ["Se", "3a", 0, 0, 0.6007]], "relaxed_in": "r²SCAN+rVV10", "starting_structure": "a calculated one from the Alexandria database"}, "values": {"host_band_gap_eV": 0.4, "stable_charges": [0, -1], "transition_levels": [{"charges": "0/-1", "above_valence_band_eV": 0.0, "below_conduction_band_eV": 0.39, "kind": "shallow acceptor"}], "formation_energy_with_fermi_level_at_valence_band_top_eV": {"+1": 0.78, "0": 0.37, "-1": 0.38}, "formation_energy_with_fermi_level_in_mid_gap_eV": 0.18, "growth_for_these_energies": {"favours_the_defect": "most", "chemical_potentials_from_elements_at_0_K_eV": {"In": 0.0}, "in_equilibrium_with": ["the phases into which the crystal would decompose, in its place", "elemental In"]}}, "ground_state": {"method": "r²SCAN+rVV10", "program": "our DFT code", "energy_above_hull_meV_per_atom": 46, "magnetic_order": "none"}, "notes_on_the_results": {"notes": ["Charges from +1 to −1 were calculated, in a supercell of 48 atoms whose images lie 11.2 Å apart. There, at one mean-value k-point, away from Γ, VASP relaxed seven defect structures with PBEsol, and then, with r²SCAN+rVV10, the best at each charge that the defect held. A relaxation stops, often at its first step in the second functional, once it is predicted to gain under 4 meV more in the first or 8 meV in the second, and that gain is counted. One that runs out of steps may have up to 50 meV left. The size correction (after Kumagai and Oba) uses a static permittivity of 31 to 83 by axis. That permittivity may not be converged.", "Aligned by the mean electrostatic potential, HSE06's valence-band top lies 0.08 eV below r²SCAN+rVV10's, and its conduction-band bottom 0.24 eV above r²SCAN+rVV10's, whose gap is 0.08 eV with the supercell's settings. Unless it is said below, a deep level stays put while those edges move, so its depth changes by that edge's shift.", "The level (0/−1) is shallow: no deeper state of its hole was found by a search that began in PBEsol, and a hydrogen-like model with a calculated band mass of 0.23 free-electron masses binds it by under 0.01 eV. No positive state was found to be stable in the gap (though the crossing (+1/−1) lies only 0.20 eV inside the valence band).", "At a charge of −1, it has 2 Se at 2.77 Å and 3 In at 2.92 to 3.18 Å, and 2 In atoms have moved 1.2 Å away from it.", "At a charge of +1 it or the atoms near it can rearrange, but the best such structure that was found misses being stable by 0.41 eV where it comes nearest: it has 5 Se at 2.88 to 3.47 Å and 3 In at 2.91 to 3.11 Å, and 3 In atoms have moved 0.9 to 1.2 Å away from it.", "These energies put the crystal 46 meV per atom above its competing phases of other formulas, so it is taken as level with them, which narrows the chemical potentials' range or fixes them.", "With the Fermi level less than 0.02 eV below the conduction-band bottom its energy is below zero, so it would form until it had pushed the Fermi level back.", "Only its likeliest places were calculated, so a lower one may have been missed. With so narrow a gap in r²SCAN the bands are far from parabolic, so the band mass is rough, and so is a shallow level's depth. Only the nearest neighbours are listed, so longer bonds may be left out.", "The remaining notes are on the crystal's structure and ground state.", "Another structure of this formula, one built by analogy with a form of TlScSe₂, in space group R-3m, lies 10 meV per atom below the crystal.", "In r²SCAN+rVV10, a gap as narrow as this crystal's is often half the real one, or less."]}, "run_times": {"this_property": ["Our DFT code, r²SCAN single point, 3 runs (4 atoms): from 7 s (100 k-points) to 36 s (2,646 k-points) on 4 vCPUs (AMD EPYC), summing to 52 s.", "Our DFT code, r²SCAN single point with band energies, 3 runs (4 atoms, 256 k-points): from 11 s (bands at 19 k-points) to 20 s (bands at 151 k-points) on 4 vCPUs (AMD EPYC), summing to 43 s.", "Our DFT code, HSE06 single point with band energies (4 atoms, 196 k-points, bands at 2 k-points): 53 s on 16 vCPUs (AMD EPYC).", "Our DFT code, r²SCAN single point with band energies (4 atoms, 256 k-points, bands at 4 k-points): 7 s on 4 vCPUs (AMD EPYC).", "Our DFT code, r²SCAN DFPT Γ-point phonons, permittivity and Born charges with their ground state (4 atoms, 256 k-points, 500-point k-mesh for the density and further k-points of its own for the field's response): 35 s on 16 vCPUs (AMD EPYC).", "Our DFT code, r²SCAN DFPT Γ-point phonons with their ground state (4 atoms, 1,323 k-points): 27 s on 16 vCPUs (AMD EPYC).", "pydefect, finite-size charge corrections, 7 runs: 2 to 3 s each on 4 vCPUs, summing to 17 s.", "Its runs, timed or not, include those on the perfect crystal, and any on an element, but not those behind its hull of competing phases."]}}